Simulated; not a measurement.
{"formula": "CsNdP4O12", "space_group": "P2_1", "property": "lattice thermal conductivity", "of": {"temperature_K": 600}, "method": {"name": "the phonons' Boltzmann equation with three-phonon, four-phonon and isotope scattering, and wave-like tunnelling between branches, on forces from r²SCAN", "program": "Our DFT code, phono3py 4.13 and FourPhonon 1.3, with our own scripts for the force constants", "known_error": "In our tests near 300 K, some in PBEsol, crystals that were too anharmonic for this method or had imaginary modes came out at 0.3 to 4 times the measured value."}, "notes": ["The crystal is taken as perfectly ordered, and any mixing of its elements on one kind of site, as in a solid solution, would usually lower the conductivity, and greatly if their masses differ widely.", "An element's sites are numbered in the order in which the structure lists them.", "Wavevectors q are in the reciprocal axes of the conventional cell.", "Our tests of these vibrations against measurement had no crystal with a partly filled 4f shell in the core.", "The remaining notes are on the crystal's structure and ground state.", "A real form can lie above another if it is made at high pressure or temperature. DFT can also misrank two forms, as r²SCAN puts rutile above anatase, and hcp Co above bcc.", "Nd is calculated as trivalent, with its 4f electrons held in the core, so their moment and levels are left out. Its PAW file is pslibrary's, regenerated with an added f projector that was set by agreement with VASP.", "The gap in r²SCAN is usually too narrow, but the 4f levels that are left out, above all Pr's and Tb's, can really lie inside a wide gap, and make the real one narrower still."], "caution": "Some of these results are doubtful; see the notes after them.", "values": {"conductivity_W_per_m_K": null}, "structure": {"cell": {"a": 7.165, "b": 9.234, "c": 8.832, "beta": 99.6}, "sites": [["Cs", "2a", 0.1704, 0.0002, 0.1759], ["Nd", "2a", 0.2989, 0.1646, 0.6973], ["P", "2a", 0.1453, 0.5369, 0.5427], ["P", "2a", 0.1927, 0.5919, 0.2267], ["P", "2a", 0.4164, 0.3915, 0.0699], ["P", "2a", 0.4405, 0.773, 0.6256], ["O", "2a", 0.0091, 0.1369, 0.8164], ["O", "2a", 0.0405, 0.1116, 0.4918], ["O", "2a", 0.1579, 0.4004, 0.632], ["O", "2a", 0.225, 0.4653, 0.1099], ["O", "2a", 0.2247, 0.5054, 0.3867], ["O", "2a", 0.2919, 0.6467, 0.6386], ["O", "2a", 0.3455, 0.702, 0.2335], ["O", "2a", 0.3466, 0.9157, 0.5937], ["O", "2a", 0.36, 0.3194, 0.9204], ["O", "2a", 0.4244, 0.9972, 0.9087], ["O", "2a", 0.4216, 0.2198, 0.4696], ["O", "2a", 0.4532, 0.2671, 0.198]], "relaxed_in": "r²SCAN", "starting_structure": "a calculated one from the Materials Project"}, "ground_state": {"method": "r²SCAN", "program": "our DFT code", "energy_above_hull_meV_per_atom": 7, "magnetic_order_without_4f_moments": "none"}, "notes_on_the_results": {"notes": ["The conductivity isn't settled, since at 600 K the calculated widths of its phonons are on average 28.2% of their frequencies, counting none as over 100%, and we trust this perturbation theory only up to 8%. Without four-phonon scattering, whose calculated rates are unsure once they are so high, the mean width would be 9.5%. The fitted force constants give no imaginary phonon.", "The solution itself came to 0.83 W/(m K), as a mean over directions. That and the figures below may be far off, and count as no values. In our tests, crystals that were too anharmonic mostly came out at 0.4 to 0.9 times their measured conductivities, but CuI at 4 times. The force constants were fitted to the forces in 142 randomly displaced supercells, with Born charges found by perturbation theory in our DFT code with r²SCAN.", "By direction, the solution came to 0.80 W/(m K) along a, 0.91 along b and 0.77 along c, and its principal values are 0.75, 0.82 and 0.91. The lowest lies 31° from c.", "The heat capacity is 2.21 MJ/(m³ K). In displacements as large as classical thermal motion's, the cubic forces are 18% of the harmonic ones. The strongest bonds set that figure, which says little of a loosely held atom. Over all the modes, most of which carry little heat, the phonons' widths are on average 28.2% of their frequencies, and would be 9.5% without four-phonon scattering. Four-phonon collisions make 49% of the scattering of those that carry the heat.", "Half of the heat is carried by phonons below 257 cm⁻¹, and nine tenths below 911, in a spectrum that reaches 1347 and whose widest gap runs from 781 to 877. Half is carried by free paths of over 0.18 nm, in modes that hold 9.1% of the heat capacity. Half is carried by phonons that are faster than 0.97 km/s, and half by those that live longer than 0.26 ps. These medians follow whichever modes still carry the heat, so more scattering can raise them.", "By frequency, in steps of 200 cm⁻¹ from zero, the shares of the heat are 45, 16, 21, 5, 6 and 3%, with 3% above 1200. By branch, counted from the lowest at each wavevector, the first 6 carry 3, 15, 3, 1, 1 and 1%, and the other 102 together 76%.", "These are the 8 modes with the largest shares of the heat on this mesh of 125 wavevectors, each with its number of equivalent wavevectors, its frequency, speed and lifetime, and their joint share: branch 2 at q = (0, 1/5, 0), ×2, 22 cm⁻¹, 2.7 km/s, 3.3 ps, 8.8%; branch 2 at q = (0, 0, 1/5), ×2, 23 cm⁻¹, 2.8 km/s, 1.1 ps, 3.3%; branch 1 at q = (0, 0, 1/5), ×2, 21 cm⁻¹, 2.6 km/s, 0.69 ps, 1.9%; branch 3 at q = (0, 0, 1/5), ×2, 33 cm⁻¹, 2.3 km/s, 0.68 ps, 1.4%; branch 2 at q = (1/5, 0, −1/5), ×2, 29 cm⁻¹, 1.8 km/s, 0.84 ps, 1.1%; branch 3 at q = (0, 1/5, 0), ×2, 31 cm⁻¹, 2.0 km/s, 0.75 ps, 1.1%; branch 2 at q = (1/5, 1/5, −1/5), ×4, 32 cm⁻¹, 1.1 km/s, 0.94 ps, 0.7%; branch 66 at q = (1/5, 0, 0), ×2, 500 cm⁻¹, 2.6 km/s, 0.34 ps, 0.5%. The modes nearest Γ also stand for the longer waves that the mesh misses, so their shares, and those of the lowest frequencies, depend on the mesh. The four-phonon rates are sampled at random, so the lifetime and share of a mode that is scattered mostly that way can be far off.", "It would be 13% higher without four-phonon scattering, the same with one isotope of each element, and the same by relaxation times. Tunnelling between modes gives 94% of it, or 0.78 W/(m K), which is left out of the shares of the heat above. In grains of 100 nm, whose walls scatter every phonon, it is 0.83 W/(m K), or 100% as much. That includes 0.78 W/(m K) of tunnelling, which was calculated again with the walls' scattering added to the modes' widths. Of the heat in those grains, tunnelling aside, half is carried below 259 cm⁻¹ and nine tenths below 912, and the lowest three branches carry 20%. With tunnelling, the conductivity within such a grain is 0.80 W/(m K) along a, 0.91 along b and 0.77 along c. Tunnelling isn't calculated again for the mean values without four-phonon scattering and with one isotope of each element, but is held at 0.78 W/(m K).", "By the fitted force constants, the lowest optical mode at Γ is 36 cm⁻¹, with 96% of its kinetic energy on Cs; and the lowest mode of the waves that double the cell, at q = (0, 0, 1/2), is 23 cm⁻¹, with 73% of its kinetic energy on O (18% on O6) and 11% on P. Under 40 cm⁻¹ the fit can be off by tens of cm⁻¹, and can hide a weak instability. A mode can be low because its atoms are heavy, so these shares needn't show which atom is held most loosely.", "At 600 K its phonons are strongly damped. Heat then also shifts their frequencies, which is left out, and can change the value by a third or more. The widths and the four-phonon share may be too high, and the conductivity too low, since the crystal has stiff bonds, with phonons up to 1347 cm⁻¹, and where such bonds swing, as in a molecular ion, this method can overstate four-phonon scattering. The 4f levels of Nd, which scatter phonons and hold heat in a real crystal, are left out.", "In its harmonic spectrum, by frozen waves, a mode at Γ or on the zone's boundary is too soft, beside the calculation's noise, to be sure of its frequency or that it's real.", "The remaining notes are on the crystal's structure and ground state.", "The crystal lies 7 meV per atom above another structure of this formula, a measured one (COD 1541197) in space group P2_1/c."]}, "run_times": {"this_property": ["Drawing of randomly displaced supercells: 7 s on 4 vCPUs (AMD EPYC).", "Our DFT code, r²SCAN single point, 144 runs: from 7 s (108 atoms, 2 k-points) to 2.9 min (180 atoms, 4 k-points) on 16 vCPUs, summing to 66 min.", "Our DFT code, r²SCAN single point, 2 runs (108 atoms, 1 k-point): 25 to 26 s each on 4 vCPUs (Intel Xeon).", "Our DFT code, r²SCAN DFPT permittivity and Born charges with their ground state (36 atoms, 20 k-points): 4.4 min on 16 vCPUs (Intel Xeon).", "phono3py and FourPhonon, phonon Boltzmann transport with three-phonon scattering and randomly sampled four-phonon processes, after a fit of force constants to given forces (36 atoms, 125 three-phonon q-points): 33 min on 32 vCPUs (AMD EPYC).", "Together these used 37 vCPU-hours."]}}